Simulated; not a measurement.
{"formula": "CsRb2VSe4", "space_group": "I-42m", "property": "Bader charges", "method": {"name": "r²SCAN+rVV10, with Bader's analysis of the density", "program": "our DFT code", "known_error": "In our tests on over 100 crystals, our DFT code's and VASP's mean charges of an element differed by 0.01 e in the median, and by about 0.3 e at most, in perchlorates, where our DFT code's match a calculation with all the electrons."}, "notes": ["A Bader charge is not an oxidation state: in a salt it's usually smaller, and in an alloy it also counts how the atoms share the space.", "Our own script averages the atoms' charges, and gives any maximum of the density on a bond between two like atoms of a non-metal or metalloid to those atoms.", "The remaining notes are on the crystal's structure and ground state.", "The gap in r²SCAN+rVV10 is typically 20 to 30% too narrow, by our tests."], "structure": {"cell": {"a": 8.146, "c": 8.502}, "sites": [["Cs", "2a", 0, 0, 0], ["Rb", "4c", 0, 0.5, 0], ["V", "2b", 0, 0, 0.5], ["Se", "8i", 0.1621, 0.1621, 0.3446]], "relaxed_in": "r²SCAN+rVV10", "starting_structure": "a calculated one from the Open Quantum Materials Database"}, "values": {"mean_charges_e": {"Cs": 0.78, "Rb": 0.81, "V": 1.47, "Se": -0.97}, "mean_basin_volumes_Å3": {"Cs": 38.1, "Rb": 29.7, "V": 11.0, "Se": 43.4}}, "ground_state": {"method": "r²SCAN+rVV10", "program": "our DFT code", "energy_above_hull_meV_per_atom": 72, "magnetic_order": "none"}, "run_times": {"this_property": ["Our DFT code, r²SCAN+rVV10 single point with Bader charges (8 atoms, 192 k-points): 18 s on 4 vCPUs (AMD EPYC)."]}}